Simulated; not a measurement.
{"formula": "Pd8SnGe2", "space_group": "C2/m", "property": "band gap", "method": {"name": "HSE06, without phonons or spin–orbit coupling", "program": "dft", "known_error": "In our tests HSE06 closed several narrow gaps, of up to 0.3 eV, and an optical one of 0.75 eV. A zero can also be false where the real crystal has a lower symmetry."}, "structure": {"cell": {"a": 14.549, "b": 4.029, "c": 6.294, "beta": 111.43}, "sites": [["Pd", "4i", 0.0958, 0, 0.4715], ["Pd", "4i", 0.1758, 0, 0.9478], ["Pd", "4i", 0.3141, 0, 0.7158], ["Pd", "4i", 0.4672, 0, 0.2466], ["Sn", "2a", 0, 0, 0], ["Ge", "4i", 0.3106, 0, 0.319]], "relaxed_in": "r²SCAN", "starting_structure": "a calculated one from the Alexandria database"}, "values": {"band_gap_eV": 0.0, "band_gap_with_spin_orbit_eV": null}, "ground_state": {"method": "r²SCAN", "program": "dft", "energy_above_hull_meV_per_atom": 34, "band_gap_eV": 0.0, "band_gap_with_spin_orbit_eV": 0.0, "magnetic_order": "none"}, "notes_on_the_results": {"notes": ["HSE06 with spin–orbit coupling wasn't run, since so plain a metal would have no gap with it either."]}, "run_times": {"this_property": ["HSE06 single point with band energies (11 atoms, 135 k-points, bands at 10 k-points): 45 s on 16 vCPUs (AMD EPYC)."]}}